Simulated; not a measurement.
{"formula": "MgCu2Au8", "space_group": "C2/m", "property": "Bader charges", "method": {"name": "r²SCAN, with Bader's analysis of the density", "program": "our DFT code", "known_error": "In our tests on over 100 crystals, our DFT code's and VASP's mean charges of an element differed by 0.01 e in the median, and by about 0.3 e at most, in perchlorates, where our DFT code's match a calculation with all the electrons."}, "notes": ["Sites are numbered by element in the order of the structure's list, and are given only where an element's atoms differ by 0.05 e or more.", "A Bader charge is not an oxidation state: in a salt it's usually smaller, and in an alloy it also counts how the atoms share the space.", "Our own script averages the atoms' charges, and gives any maximum of the density on a bond between two like atoms of a non-metal or metalloid to those atoms.", "Electrons between the atoms, as in an electride, count as an atom's unless the density has a maximum there.", "The values leave out spin–orbit coupling."], "structure": {"cell": {"a": 14.272, "b": 4.101, "c": 6.516, "beta": 108.7}, "sites": [["Mg", "2a", 0, 0, 0], ["Cu", "4i", 0.2757, 0, 0.3622], ["Au", "4i", 0.1026, 0, 0.461], ["Au", "4i", 0.1809, 0, 0.9247], ["Au", "4i", 0.3552, 0, 0.7958], ["Au", "4i", 0.4539, 0, 0.271]], "relaxed_in": "r²SCAN", "starting_structure": "a calculated one from the Alexandria database"}, "values": {"mean_charges_e": {"Mg": 1.66, "Cu": 0.4, "Au": -0.31}, "charges_of_unlike_sites_e": {"Au1": -0.29, "Au2": -0.27, "Au3": -0.37, "Au4": -0.31}, "mean_basin_volumes_Å3": {"Mg": 5.5, "Cu": 11.3, "Au": 19.1}}, "ground_state": {"method": "r²SCAN", "program": "our DFT code", "energy_above_hull_meV_per_atom": 13, "magnetic_order": "none"}, "run_times": {"this_property": ["Our DFT code, r²SCAN single point with Bader charges (11 atoms, 540 k-points): 21 s on 16 vCPUs (AMD EPYC)."]}}